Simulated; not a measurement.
{"formula": "RuP3O9", "space_group": "P2_1/c", "property": "band gap", "method": {"name": "HSE06, without phonons or spin–orbit coupling", "program": "dft", "known_error": "In our one test on a magnet of a 4d or 5d metal HSE06's gap was about 2 eV wider than the measured one, and in 44 magnetic insulators of 3d metals it missed by 0.7 eV on average."}, "notes": ["The least direct gap is taken within one spin.", "An atomic sphere holds only a third to three quarters of a 4d or 5d ion's spin.", "Coordinates of k are in the reciprocal axes of the conventional cell.", "The remaining notes are on the crystal's structure and ground state.", "A real form can lie above another if it is made at high pressure or temperature. DFT can also misrank two forms, as r²SCAN puts rutile above anatase, and hcp Co above bcc.", "r²SCAN can choose the wrong magnetic order, or give one to a crystal that really has none."], "caution": "The crystal's structure or ground state is in some doubt; see the notes after the results.", "structure": {"cell": {"a": 6.328, "b": 15.426, "c": 8.396, "beta": 106.71}, "sites": [["Ru", "4e", 0.1197, 0.1359, 0.3783], ["P", "4e", 0.1513, 0.0445, 0.7218], ["P", "4e", 0.21, 0.1594, 0.0165], ["P", "4e", 0.4082, 0.614, 0.2031], ["O", "4e", 0.0594, 0.0044, 0.344], ["O", "4e", 0.0667, 0.1488, 0.1293], ["O", "4e", 0.1761, 0.0728, 0.9077], ["O", "4e", 0.1842, 0.2341, 0.9027], ["O", "4e", 0.1863, 0.123, 0.6268], ["O", "4e", 0.1978, 0.6634, 0.1392], ["O", "4e", 0.3609, 0.5172, 0.2506], ["O", "4e", 0.4445, 0.1118, 0.4064], ["O", "4e", 0.4649, 0.1531, 0.1198]], "relaxed_in": "r²SCAN", "starting_structure": "a calculated one from the Materials Project"}, "values": {"band_gap_eV": 2.4, "gap_type": "indirect", "valence_top_at": "Γ", "conduction_bottom_at": "zone-boundary point k = (0.5, 0, 0)", "least_direct_gap_eV": 2.43, "least_direct_gap_at": "zone-boundary point k = (0.5, 0, 0)", "sizes_of_the_largest_moments_within_atomic_spheres_μB": {"Ru": 0.65}}, "ground_state": {"method": "r²SCAN", "program": "dft", "energy_above_hull_meV_per_atom": 12, "band_gap_eV": 0.65, "magnetic_order": "ferromagnetic", "kind_of_order_is_decided_in_this_method": false}, "notes_on_the_results": {"notes": ["Both edges belong to the minority spin.", "The remaining notes are on the crystal's structure and ground state.", "The crystal lies 12 meV per atom above another structure of this formula, one from the Materials Project in space group P-1.", "The magnetic order is undecided, since the lowest states are too close to rank with confidence.", "The gap depends on the order: in r²SCAN and on the same k-points, another state, with opposed spins and no net moment, has a gap that is 0.07 eV wider.", "The ground state leaves out spin–orbit coupling, which is strong on Ru, and can change or remove the moments, and with them the order and any gap."]}, "run_times": {"this_property": ["HSE06 single point with band energies (52 atoms, 12 k-points, bands at 6 k-points, spin-polarised): 2.4 min on 32 vCPUs (AMD EPYC)."]}}